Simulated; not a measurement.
{"formula": "La2Cu4AlGe3", "space_group": "P-4m2", "property": "relaxed structure and formation energy", "method": {"name": "r²SCAN", "program": "dft", "known_error": "On alloys and other crystals with few anions or none in our tests, it missed measured formation enthalpies by 0.05 eV per atom and volumes by 1.5% on average. Its competing phases and elements may have used any of our builds. Put on one zero, their energies agreed within 0.13 meV per atom in nine of ten, but about one magnetic run in fifty ended in another state."}, "notes": ["A learned potential took the relaxation's first steps, and DFT finished it. No distortion of lower symmetry was looked for, except any that an order of spins or orbitals brings, so the crystal may be unstable against one.", "The hull is built from a list of measured and predicted phases of these elements, in the same method. Most of those were relaxed by a learned potential and then loosely by DFT, which in a few left the potential's cell as it was.", "In our tests the cohesive energies of 22 transition metals missed by 0.4 eV per atom on average, and a compound carries its elements' errors in proportion.", "The states at the Fermi level are averaged over about 0.1 eV.", "A label such as Cu1 counts that element's sites, in the structure's order.", "The formation energy is relative to double hcp La, fcc Cu, fcc Al and diamond Ge.", "Our list of phases has no other structure of this formula, so none was compared."], "structure": {"cell": {"a": 4.196, "c": 10.261}, "sites": [["La", "2g", 0, 0.5, 0.242], ["Cu", "1a", 0, 0, 0], ["Cu", "1b", 0.5, 0.5, 0], ["Cu", "2g", 0, 0.5, 0.6321], ["Al", "1c", 0.5, 0.5, 0.5], ["Ge", "1d", 0, 0, 0.5], ["Ge", "2g", 0, 0.5, 0.8715]], "relaxed_in": "r²SCAN", "before_relaxation": {"source": "a calculated one from the Alexandria database", "space_group": "P-4m2", "cell": {"a": 4.221, "c": 10.317}, "sites": [["La", "2g", 0, 0.5, 0.2427], ["Cu", "1a", 0, 0, 0], ["Cu", "1b", 0.5, 0.5, 0], ["Cu", "2g", 0, 0.5, 0.6327], ["Al", "1c", 0.5, 0.5, 0.5], ["Ge", "1d", 0, 0, 0.5], ["Ge", "2g", 0, 0.5, 0.8708]]}}, "values": {"formation_energy_eV_per_atom": -0.569, "energy_above_hull_meV_per_atom": 23, "cohesive_energy_eV_per_atom": 4.44, "band_gap_eV": 0.0, "states_at_fermi_level_per_eV_per_atom": 0.37, "unenhanced_sommerfeld_coefficient_mJ_per_K2_per_mol_of_atoms": 0.87, "density_g_per_cm3": 7.14, "volume_Å3_per_atom": 18.07, "magnetic_order": "none", "dimensions_of_bonding": 3, "is_polar": false, "nearest_neighbours_Å": {"Cu–Ge": 2.46, "Cu–Al": 2.5, "La–Ge": 3.19}, "neighbours": {"La": "6 Ge (4 at 3.19 and 2 at 3.38 Å), 8 Cu (4 at 3.24 and 4 at 3.25 Å) and 2 Al at 3.38 Å [1 more Ge at 3.80 Å]", "Cu1 and Cu2": "4 Ge at 2.48 Å, 4 Cu at 2.97 Å and 4 La at 3.25 Å", "Cu3": "3 Ge (1 at 2.46 and 2 at 2.50 Å), 2 Al at 2.50 Å and 4 La at 3.24 Å", "Al": "4 Cu at 2.50 Å, 4 Ge at 2.97 Å and 4 La at 3.38 Å [distorted cuboctahedron]", "Ge1": "4 Cu at 2.50 Å, 4 Al at 2.97 Å and 4 La at 3.38 Å [distorted cuboctahedron]", "Ge2": "5 Cu (1 at 2.46 and 4 at 2.48 Å) and 4 La at 3.19 Å [1 more La at 3.80 Å]"}, "shortest_distances_of_other_pairs_Å": {"Ge–Ge": 3.97}, "lowest_mixture_of_other_formulas": [{"formula": "LaCu2Ge2", "space_group": "I4/mmm", "share_of_atoms": 0.467, "formation_energy_eV_per_atom": -0.601, "structure_is_from": "the Materials Project"}, {"formula": "La3Cu2Ge4", "space_group": "C2/m", "share_of_atoms": 0.254, "formation_energy_eV_per_atom": -0.818, "structure_is_from": "Alexandria"}, {"formula": "LaCu6Al5", "space_group": "Fddd", "share_of_atoms": 0.157, "formation_energy_eV_per_atom": -0.406, "structure_is_by_analogy": true}, {"formula": "LaCu9Al4", "space_group": "I4/mcm", "share_of_atoms": 0.122, "formation_energy_eV_per_atom": -0.324, "structure_is_by_analogy": true}], "energy_above_that_mixture_meV_per_atom": 23}, "notes_on_the_results": {"notes": ["No lower state came from starting with parallel or opposed spins."]}, "run_times": {"relaxation_and_ground_state": ["The learned potential PET-MAD, first guess at the structure, which DFT may not use (10 atoms): 12 s on 4 vCPUs (AMD EPYC).", "r²SCAN single point, 8 runs (10 atoms): from 11 s (196 k-points, light settings) to 36 s (196 k-points, spin-polarised, light settings) on 4 vCPUs (AMD EPYC), summing to 2.9 min.", "r²SCAN single point, 4 runs (20 atoms, spin-polarised, light settings): from 18 s (98 k-points) to 28 s (108 k-points) on 16 vCPUs (AMD EPYC), summing to 93 s.", "r²SCAN relaxation (10 atoms, 256 k-points, 5 steps): 12 s on 16 vCPUs (AMD EPYC).", "r²SCAN single point with band energies (10 atoms, 256 k-points, bands at 126 k-points): 11 s on 16 vCPUs (AMD EPYC).", "Together these used 43 vCPU-minutes."]}}